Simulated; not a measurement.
{"formula": "Y2W2O9", "space_group": "P2_1/c", "property": "Bader charges", "method": {"name": "r²SCAN, with Bader's analysis of the density", "program": "our DFT code", "known_error": "In our tests on over 100 crystals, our DFT code's and VASP's mean charges of an element differed by 0.01 e in the median, and by about 0.3 e at most, in perchlorates, where our DFT code's match a calculation with all the electrons."}, "notes": ["Sites are numbered by element in the order of the structure's list, and are given only where an element's atoms differ by 0.05 e or more.", "A Bader charge is not an oxidation state: in a salt it's usually smaller, and in an alloy it also counts how the atoms share the space.", "Our own script averages the atoms' charges, and gives any maximum of the density on a bond between two like atoms of a non-metal or metalloid to those atoms.", "The values leave out spin–orbit coupling.", "The remaining notes are on the crystal's structure and ground state.", "In a wide-gap oxide of Ti, V, Nb, Ta, Mo or W, the gap in r²SCAN is typically 0 to 15% below the measured edge of absorption, by our tests."], "structure": {"cell": {"a": 7.537, "b": 9.627, "c": 9.131, "beta": 108.05}, "sites": [["Y", "4e", 0.2069, 0.0482, 0.4306], ["Y", "4e", 0.2723, 0.0588, 0.8412], ["W", "4e", 0.0768, 0.7223, 0.4633], ["W", "4e", 0.436, 0.7441, 0.2674], ["O", "4e", -0.0022, 0.5916, 0.3175], ["O", "4e", 0.0537, 0.1038, 0.6077], ["O", "4e", 0.0941, 0.2046, 0.9319], ["O", "4e", 0.2358, 0.6336, 0.1455], ["O", "4e", 0.2482, 0.6819, 0.8665], ["O", "4e", 0.2745, 0.6197, 0.5814], ["O", "4e", 0.3923, 0.2114, 0.3351], ["O", "4e", 0.4372, 0.0931, 0.6536], ["O", "4e", 0.4891, 0.1125, 0.0884]], "relaxed_in": "r²SCAN", "starting_structure": "a calculated one from the Alexandria database"}, "values": {"mean_charges_e": {"Y": 2.32, "W": 3.11, "O": -1.21}, "charges_of_unlike_sites_e": {"O1": -1.16, "O2": -1.3, "O3": -1.2, "O4": -1.24, "O5": -1.25, "O6": -1.14, "O7": -1.2, "O8": -1.24, "O9": -1.14}, "mean_basin_volumes_Å3": {"Y": 12.3, "W": 8.8, "O": 12.8}}, "ground_state": {"method": "r²SCAN", "program": "our DFT code", "energy_above_hull_meV_per_atom": 14, "magnetic_order": "none"}, "run_times": {"this_property": ["Our DFT code, r²SCAN single point with Bader charges (52 atoms, 72 k-points): 43 s on 16 vCPUs (AMD EPYC)."]}}